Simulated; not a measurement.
{"formula": "Cs2PdCl6", "space_group": "Fm-3m", "property": "orbital make-up of the electronic states", "method": {"name": "r²SCAN+rVV10, with Löwdin's projections of the states", "program": "our DFT code", "known_error": "In our tests on 61 crystals, our DFT code and VASP agreed within 0.05 eV on a centre and 1 point on a share nine times in ten, but another choice of orbitals often changes a share by 10 to 60% of itself, and typically moves a centre by 0.1 eV, or by 0.3 for an early metal's d and 0.7 for a metal's p."}, "notes": ["Our DFT code projects the states on free atoms' orbitals, made orthogonal by Löwdin's method, and our own script averages over energy, so counts and shares are approximate.", "A shell's centre is the mean energy of the middle 80% of its filled states, over all its element's atoms, and its marks are the means around their 10% and 90% points. Its count includes its share of the bonds, so a formally empty shell has one too.", "Energies are from the valence-band top, and states are counted down to −12 eV, or −17 for Cs 5p and Cl 3p. A shell may have gaps between its marks, so its centre is a mean and needn't be a level. Weight in a distant band can pull a mark far out, and the centre too.", "The shares of the highest filled and the lowest empty state are means over any states that are degenerate with them. Those within 0.3 eV can differ, since a flatter band nearby can outweigh that state.", "The rest of the states lies in shells that aren't named, such as most elements' outer s, or in no orbital, as between the atoms. Most metals' empty p shells aren't projected on, so their neighbours' counts and shares take in part of that weight.", "The empty d shell of Cs isn't projected on, so the other atoms' shares take in part of that weight.", "These states are calculated without spin–orbit coupling, which would split Cs 5p.", "The remaining notes are on the crystal's structure and ground state.", "In our tests on compounds of Rh, Ir, Pd, Pt or Au with oxygen or a halogen, the gap in r²SCAN+rVV10 was typically 30 to 50% narrower than HSE06's, which may itself be too wide."], "structure": {"cell": {"a": 10.115}, "sites": [["Cs", "8c", 0.25, 0.25, 0.25], ["Pd", "4a", 0, 0, 0], ["Cl", "24e", 0.2309, 0, 0]], "relaxed_in": "r²SCAN+rVV10", "starting_structure": "a calculated one from the Materials Project"}, "values": {"filled_shells": {"Cs 5p": {"electrons_per_atom": 6.0, "centre_eV": -5.54, "lower_mark_eV": -5.7, "upper_mark_eV": -4.8}, "Pd 4d": {"electrons_per_atom": 8.2, "centre_eV": -3.28, "lower_mark_eV": -4.4, "upper_mark_eV": -0.4}, "Cl 3p": {"electrons_per_atom": 5.4, "centre_eV": -1.25, "lower_mark_eV": -3.8, "upper_mark_eV": -0.2}}, "shares_within_0.3_eV_of_the_valence_band_top_percent": {"Cl 3p": 92, "Pd 4d": 7, "the rest": 1}, "shares_within_0.3_eV_of_the_conduction_band_bottom_percent": {"Cl 3p": 59, "Pd 4d": 36, "the rest": 5}, "shares_of_the_highest_filled_state_percent": {"Cl 3p": 100}, "shares_of_the_lowest_empty_state_percent": {"Cl 3p": 56, "Pd 4d": 38, "the rest": 6}}, "ground_state": {"method": "r²SCAN+rVV10", "program": "our DFT code", "energy_above_hull_meV_per_atom": 0, "magnetic_order": "none"}, "notes_on_the_results": {"notes": ["The highest energy at which Cs 5p holds most of the states is −5.37 eV, and the next band begins 0.90 eV above that."]}, "run_times": {"this_property": ["Our DFT code, r²SCAN+rVV10 single point with density of states (9 atoms, 5×5×5 k-mesh, 10×10×10 k-mesh for the density of states): 6 s on 16 vCPUs (Intel Xeon)."]}}